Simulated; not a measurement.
{"formula": "SrCaZrTiO6", "space_group": "F-43m", "property": "phonon spectrum", "method": {"name": "harmonic phonons by finite displacements in r²SCAN", "program": "Our DFT code for the forces and phonopy 4.13 for the interpolation, with our own scripts for the force constants and sums", "known_error": "In our tests of r²SCAN, 11 of 136 crystals with a measured structure had an imaginary mode, and in 7 crystals whose lowest mode was at 20i to 73i cm⁻¹, VASP's lay within 9 cm⁻¹ of it."}, "notes": ["The force constants are from frozen waves at 6 distinct wavevectors, on a superlattice that is at least 16 Å across.", "The LO–TO splitting is from Born charges and ε∞ found by perturbation theory in our DFT code with r²SCAN.", "The zone's boundary is listed only where a wave doubles the cell.", "The dispersion's lines are in the reciprocal axes of the conventional cell, and run from Γ up to the wave that doubles the primitive cell. A point with * is interpolated, which is least sure for the lowest branches, and can make a real mode imaginary. At ζ = 0 the longitudinal modes have their shift for that direction.", "A negative frequency is an imaginary one.", "The remaining notes are on the crystal's structure and ground state.", "The gap in r²SCAN is typically 20 to 30% too narrow, by our tests."], "caution": "Some of these results are doubtful; see the notes after them.", "structure": {"cell": {"a": 8.005}, "sites": [["Sr", "4a", 0, 0, 0], ["Ca", "4b", 0.5, 0.5, 0.5], ["Zr", "4c", 0.25, 0.25, 0.25], ["Ti", "4d", 0.75, 0.75, 0.75], ["O", "24g", 0.5074, 0.25, 0.25]], "relaxed_in": "r²SCAN", "starting_structure": "a calculated one from the Materials Project"}, "values": {"has_imaginary_modes": true, "most_imaginary_frequency_cm-1": -194, "most_imaginary_at": "Γ", "highest_frequency_cm-1": 875, "optical_frequencies_at_gamma_cm-1": [-194, -194, -194, -120, -120, -120, 110, 110, 110, 165, 165, 165, 204, 204, 204, 386, 386, 386, 408, 408, 408, 571, 571, 571, 578, 578, 875], "frequencies_at_zone_boundary_cm-1": {"X": [-182, -98, -98, 72, 78, 78, 99, 99, 147, 171, 174, 174, 208, 217, 217, 239, 248, 248, 299, 299, 424, 437, 437, 487, 538, 555, 555, 593, 796, 843], "L": [-123, -108, -108, -72, -72, 61, 88, 88, 99, 113, 117, 117, 248, 260, 260, 275, 286, 286, 351, 351, 358, 358, 420, 461, 569, 569, 590, 590, 838, 847]}, "dispersion_cm-1": {"(ζ, 0, 0)": {"ζ = 0": [-194, -194, -194, -120, -120, 0, 0, 0, 61, 110, 110, 135, 165, 165, 165, 204, 204, 358, 386, 386, 406, 408, 408, 434, 571, 571, 578, 578, 801, 875], "ζ = 1/2": [-188, -120, -120, -85, -85, 70, 70, 74, 114, 114, 135, 187, 187, 189, 193, 227, 227, 279, 348, 348, 415, 426, 426, 452, 563, 563, 568, 585, 802, 862], "ζ = 1": [-182, -98, -98, 72, 78, 78, 99, 99, 147, 171, 174, 174, 208, 217, 217, 239, 248, 248, 299, 299, 424, 437, 437, 487, 538, 555, 555, 593, 796, 843]}, "(ζ, ζ, 0)": {"ζ = 0": [-194, -194, -194, -120, -120, 0, 0, 0, 61, 110, 110, 135, 165, 165, 165, 204, 204, 358, 386, 386, 406, 408, 408, 434, 571, 571, 578, 578, 801, 875], "ζ = 1/2": [-136, -108, -102, -76, -46, 84, 88, 89, 107, 110, 134, 178, 191, 220, 228, 269, 274, 293, 347, 350, 369, 377, 446, 462, 556, 566, 583, 592, 823, 849], "ζ = 1": [-182, -98, -98, 72, 78, 78, 99, 99, 147, 171, 174, 174, 208, 217, 217, 239, 248, 248, 299, 299, 424, 437, 437, 487, 538, 555, 555, 593, 796, 843]}, "(ζ, ζ, ζ)": {"ζ = 0": [-194, -194, -194, -120, -120, 0, 0, 0, 61, 110, 110, 135, 165, 165, 165, 204, 204, 358, 386, 386, 406, 408, 408, 434, 571, 571, 578, 578, 801, 875], "ζ = 1/4*": [-167, -152, -152, -105, -105, 56, 73, 73, 111, 115, 115, 148, 156, 205, 205, 248, 248, 333, 354, 354, 400, 400, 412, 450, 568, 568, 585, 585, 805, 868], "ζ = 1/2": [-123, -108, -108, -72, -72, 61, 88, 88, 99, 113, 117, 117, 248, 260, 260, 275, 286, 286, 351, 351, 358, 358, 420, 461, 569, 569, 590, 590, 838, 847]}}, "density_of_states": {"bin_width_cm-1": 50, "percent_of_modes": [1, 11, 10, 8, 8, 7, 7, 6, 5, 4, 1, 12, 0, 0, 0, 0, 5, 1], "percent_imaginary": 14.1}, "mean_frequency_cm-1": null, "zero_point_energy_meV_per_atom": null, "vibrational_entropy_J_per_K_mol_atoms": null, "isochoric_heat_capacity_J_per_K_mol_atoms": null}, "ground_state": {"method": "r²SCAN", "program": "our DFT code", "energy_above_hull_meV_per_atom": 86, "magnetic_order": "none"}, "notes_on_the_results": {"notes": ["There are imaginary modes at 6 of the 6 wavevectors that were calculated. The lowest calculated mode is 194i cm⁻¹ at Γ. It has 100% of its kinetic energy on O. O moves furthest. So the crystal would distort at 0 K, unless zero-point motion prevents it. Heat can make such a structure stable, which harmonic phonons can't show.", "The optical frequencies at Γ are without the shift of the longitudinal modes, which takes none above the highest.", "The sums over the modes don't count as values, since they need every mode to be real. With every imaginary mode, which is 14.1% of all, taken as a real one of the same size, the sums over the zone give a mean frequency of 302 cm⁻¹, a zero-point energy of 56.2 meV per atom, and at 298 K an entropy of 25.2 and a heat capacity of 20.2 J/(K·mol of atoms). The lowest gap in the spectrum runs from 487 to 538 cm⁻¹."]}, "run_times": {"this_property": ["Our DFT code, r²SCAN single point, 7 runs (10 atoms, 128 k-points): 9 to 25 s each on 4 vCPUs (Intel Xeon), summing to 2.3 min.", "Our DFT code, r²SCAN single point, 31 runs: from 7 s (20 atoms, 64 k-points) to 46 s (40 atoms, 32 k-points) on 16 vCPUs, summing to 11 min.", "Our DFT code, r²SCAN DFPT permittivity and Born charges with their ground state (10 atoms, 5×5×5 k-mesh, further k-points of its own for the field's response): 16 s on 4 vCPUs (Intel Xeon).", "phonopy, phonon spectrum and thermal properties from given force constants (10 atoms): 2 s on 4 vCPUs (Intel Xeon).", "phonopy, phonon density of states from given force constants (10 atoms): 2 s on 4 vCPUs (Intel Xeon).", "phonopy, phonon dispersion from given force constants (10 atoms): 2 s on 4 vCPUs (Intel Xeon).", "Together these used 3.2 vCPU-hours."]}}